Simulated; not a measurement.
{"formula": "Ba3In2Ga4", "space_group": "P3m1", "property": "Bader charges", "method": {"name": "r²SCAN, with Bader's analysis of the density", "program": "our DFT code", "known_error": "In our tests on over 100 crystals, our DFT code's and VASP's mean charges of an element differed by 0.01 e in the median, and by about 0.3 e at most, in perchlorates, where our DFT code's match a calculation with all the electrons."}, "notes": ["A Bader charge is not an oxidation state: in a salt it's usually smaller, and in an alloy it also counts how the atoms share the space.", "Our own script averages the atoms' charges, and gives any maximum of the density on a bond between two like atoms of a non-metal or metalloid to those atoms.", "Electrons between the atoms, as in an electride, count as an atom's unless the density has a maximum there."], "caution": "The crystal's structure or ground state is in some doubt; see the notes after the results.", "structure": {"cell": {"a": 4.608, "c": 30.819}, "sites": [["Ba", "1a", 0, 0, 0], ["Ba", "1a", 0, 0, 0.1597], ["Ba", "1a", 0, 0, 0.3302], ["Ba", "1a", 0, 0, 0.49], ["Ba", "1a", 0, 0, 0.6602], ["Ba", "1a", 0, 0, 0.8196], ["In", "1b", "1/3", "2/3", 0.245], ["In", "1b", "1/3", "2/3", 0.5751], ["In", "1b", "1/3", "2/3", 0.9019], ["In", "1c", "2/3", "1/3", 0.9177], ["Ga", "1b", "1/3", "2/3", 0.0798], ["Ga", "1b", "1/3", "2/3", 0.4101], ["Ga", "1b", "1/3", "2/3", 0.7409], ["Ga", "1c", "2/3", "1/3", 0.0785], ["Ga", "1c", "2/3", "1/3", 0.245], ["Ga", "1c", "2/3", "1/3", 0.41], ["Ga", "1c", "2/3", "1/3", 0.5752], ["Ga", "1c", "2/3", "1/3", 0.7399]], "relaxed_in": "r²SCAN", "starting_structure": "a calculated one from the Alexandria database"}, "values": {"mean_charges_e": {"Ba": 1.26, "In": -0.57, "Ga": -0.66}, "mean_basin_volumes_Å3": {"Ba": 30.6, "In": 34.7, "Ga": 30.6}}, "ground_state": {"method": "r²SCAN", "program": "our DFT code", "energy_above_hull_meV_per_atom": 52, "magnetic_order": "ferrimagnetic"}, "notes_on_the_results": {"notes": ["The remaining notes are on the crystal's structure and ground state.", "DFT often gives a metal weak moments that the real one lacks, so this one's may not be real."]}, "run_times": {"this_property": ["Our DFT code, r²SCAN single point with Bader charges, 2 runs (18 atoms, 225 k-points, spin-polarised): 3.2 to 5.3 min each on 16 vCPUs."]}}